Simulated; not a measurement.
{"material": "amorphous B₅₃Si₄₇ oxynitride with 45% N", "nominal_atomic_percent": {"B": 21.93, "N": 26.38, "O": 32.24, "Si": 19.45}, "how_its_cells_were_made": "The learned potential PET-MAD-S 1.6 cooled 6 melts of about 100 atoms (starting temperature 3700 to 4200 K) at 100 to 120 K/ps, with its pressure corrected to DFT's, to 45% of their starting temperature, and then to 300 K in a few ps. VASP, in r²SCAN+rVV10 without spin, then relaxed each glass's atoms and volume at 0 K. Springs kept the hot anions from pairing. So fast a quench leaves more disorder than a real glass has, and the composition may really crystallise or unmix.", "caution": "Some of these results are doubtful; see the notes after them.", "cells": 6, "density": {"method": "The volume that VASP's r²SCAN+rVV10 gave after the learned potential's quench.", "known_error": "It was 4% from the measured density (root mean square) in 45 oxide glasses and dense films.", "g_per_cm3": 2.28}, "thermal_conductivity": {"method": "Calculated by the harmonic theory of Allen and Feldman, in r²SCAN+rVV10 without spin, by our plane-wave PAW DFT code. That relaxed each cell's atoms again at its volume, to 0.003 eV/Å, and found its force constants by perturbation theory, at 500 eV and Γ. They were interpolated to 4×4×4 wavevectors, with the long-ranged forces of the Born charges. A mode's diffusivity sums its couplings to the others by the heat flux, and we gave that sum's delta function a Gaussian's standard deviation of 1.9 to 2.1 meV, which is four spacings of the lower half of the modes. The modes have Bose–Einstein statistics, and the structure is frozen at every temperature. Anharmonicity, the long free paths of sound waves, any electrons' heat and a film's interfaces are left out.", "known_error": "It usually reads low, and it failed its check on films. For about 55 bulk oxide glasses at room temperature, it gave a median 0.8 of the measured value, and 0.65 to 1.1 for eight in ten. About a quarter of those were measured as diffusivities, which we multiplied by our own heat capacities. For 19 oxide and nitride films the median was 0.8 too, but that range was 0.5 to 1.6, and it predicted the changes between one laboratory's films no better than assuming none. In–Zn and In–Ga–Zn oxides read 0.45 to 0.75, and no oxide of Hf or Zr could be checked. Other temperatures are nearly unchecked, and the cold values can be much lower still, as Si₃N₄'s was at 100 K.", "numerical_tests": "In tests on three to fourteen oxide cells each, other k-points, a higher cutoff or HSE06 moved the value at 300 K by under 2%. Twice the atoms moved Al₂O₃'s by 2%, and SiO₂'s by −1 ± 8%. VASP's force constants, with our own sum, agreed within 3% in two cells.", "at_300_k_w_per_m_k": 0.914, "its_standard_error_over_the_cells": 0.03, "by_cell_at_300_k_w_per_m_k": {"1": 0.882, "2": 0.951, "3": 0.881, "4": 1.04, "5": 0.921, "6": 0.809}, "thermal_diffusivity_at_300_k_mm2_per_s": 0.513, "by_temperature_w_per_m_k": {"100 K": 0.385, "150 K": 0.571, "200 K": 0.715, "250 K": 0.826, "300 K": 0.914, "400 K": 1.04, "500 K": 1.13, "600 K": 1.18}}, "minimum_thermal_conductivity": {"method": "Cahill and Pohl's formula, for comparison, with the speeds of sound from Voigt's averages of VASP's r²SCAN+rVV10 elastic constants. For those a learned potential proposed how the ions follow a strain.", "known_error": "For about 75 oxides and nitrides, the value at 300 K was a median 1.0 times the measured one, and 0.7 to 1.6 for eight in ten. Such cells' Young's moduli average about a fifth under the measured ones, so the speeds are probably a tenth low.", "longitudinal_and_transverse_speeds_km_per_s": [7.16, 4.09], "at_300_k_w_per_m_k": 1.3, "at_high_temperature_w_per_m_k": 1.6}, "thermodynamics": {"method": "Our harmonic sums over the same r²SCAN+rVV10 modes of our DFT code, at constant volume.", "known_error": "They weren't checked against measurements. They leave out anharmonicity, expansion, the glass transition and the configurational entropy.", "heat_capacity_j_per_g_k": {"100 K": 0.24, "150 K": 0.397, "200 K": 0.541, "250 K": 0.669, "300 K": 0.782, "400 K": 0.962, "500 K": 1.09, "600 K": 1.18}, "vibrational_entropy_at_300_k_j_per_k_and_mole_of_atoms": 11.2, "zero_point_energy_mev_per_atom": 122.0}, "vibrations": {"method": "Our sums over the same harmonic r²SCAN+rVV10 modes and Allen–Feldman diffusivities of our DFT code, with the cells pooled. A participation ratio is 1 where all atoms share a mode's energy equally.", "known_error": "They weren't checked against measurements. In four cells of various glasses, VASP's wavenumbers agreed within about 5 cm⁻¹ (root mean square). So small a cell describes the lowest band poorly, and overstates a localised mode's participation ratio.", "columns": ["per cent of the modes", "their mean diffusivity in mm²/s", "per cent of the conductivity at 300 K", "their mean participation ratio at Γ", "per cent of the infrared intensity at Γ, by the Born charges of every cell"], "by_wavenumber_per_cm": {"0 to 100": [3.5, 0.941, 12.2, 0.37, 0.0], "100 to 200": [9.5, 0.708, 24.0, 0.39, 0.1], "200 to 300": [9.6, 0.627, 20.0, 0.42, 0.4], "300 to 400": [10.1, 0.528, 15.9, 0.44, 1.8], "400 to 500": [9.9, 0.409, 10.5, 0.41, 4.0], "500 to 600": [7.4, 0.356, 5.7, 0.38, 3.0], "600 to 700": [8.1, 0.309, 4.4, 0.3, 3.2], "700 to 800": [7.4, 0.322, 3.4, 0.34, 5.0], "800 to 900": [5.9, 0.204, 1.3, 0.26, 6.7], "900 to 1000": [5.6, 0.168, 0.8, 0.19, 11.4], "1000 to 1100": [6.4, 0.182, 0.7, 0.19, 15.2], "1100 to 1200": [4.6, 0.189, 0.4, 0.16, 10.9], "1200 to 1300": [4.0, 0.226, 0.3, 0.16, 15.2], "1300 to 1400": [3.7, 0.325, 0.3, 0.15, 10.9], "1400 to 1500": [2.4, 0.264, 0.1, 0.12, 5.6], "1500 to 1600": [0.9, 0.124, 0.0, 0.06, 2.0], "1700 to 1800": [0.1, 0.023, 0.0, 0.02, 0.5], "1800 to 1900": [0.2, 0.042, 0.0, 0.02, 1.3], "1900 to 2000": [0.5, 0.084, 0.0, 0.03, 2.8]}}, "dielectric_response": {"method": "Perturbation theory in r²SCAN+rVV10 by our DFT code, on a shifted 2×2×2 mesh, with the ions' part from the harmonic modes at Γ. One soft mode can dominate that part in a cell, so these are medians over every cell.", "known_error": "These weren't themselves checked against measurements. In 356 oxide cells both constants were a median 2% above those of a method in VASP, whose static constant erred by about 25% against measured oxides. That one was 1.6 to 1.8 times too high for five of nine films with much La or Zr, and only 0.4 to 0.6 of the four highest measured constants, those of Nb₂O₅, SrTa₂O₆, LaLuO₃ and a bismuth borate.", "electronic_dielectric_constant": 2.78, "static_dielectric_constant": 4.84, "mean_born_charges_e": {"B": 2.06, "N": -2.01, "O": -1.74, "Si": 3.28}}, "notes_on_the_results": {"caution": ["In these cells, as last relaxed in r²SCAN+rVV10 by our DFT code, boron has only two neighbours within 2 Å at 15 of 132 sites. The learned potential's fast quench often leaves such atoms, which a real glass needn't have. In r²SCAN+rVV10, cells with them typically have a harmonic mode at 1,800 to 2,100 cm⁻¹, which cells without them lack."]}, "run_times": ["r²SCAN+rVV10 relaxation, perturbation theory with a field and Allen–Feldman sums in our DFT code, 6 runs (99 to 104 atoms): 310 to 366 s each on 16 vCPUs (AMD EPYC)."]}